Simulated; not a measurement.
{"formula": "CsLuNb6Cl18", "space_group": "P-31c", "property": "effective masses", "method": {"name": "r²SCAN without spin–orbit coupling or phonons, as the bare bands' conductivity masses, averaged over each edge's carriers at 300 K", "program": "The DFT code and BoltzTraP2 26.3.1"}, "notes": ["A carrier's mass is the harmonic mean over directions.", "The distance to the next band is the least at one k-point, among the states within 0.1 eV of the edge.", "Values are capped at 50 mₑ. A heavier mass is only rough, and the interpolation's noise can make it far too light."], "caution": "Some of these results are doubtful; see the notes after them.", "values": {"electron_mass_mₑ": 9.1, "electron_masses_by_direction_mₑ": {"in the ab plane": 33, "along c": 3.7}, "electron_density_of_states_mass_mₑ": 13, "effective_density_of_conduction_states_at_300_K_per_cm3": 1.2e+21, "conduction_bottom_at": "Γ", "distance_to_the_next_conduction_band_eV": 0.0, "hole_mass_mₑ": 3.0, "hole_masses_by_direction_mₑ": {"in the ab plane": "over 50", "along c": 1.1}, "hole_density_of_states_mass_mₑ": 5.4, "effective_density_of_valence_states_at_300_K_per_cm3": 3.1e+20, "valence_top_at": "Γ", "distance_to_the_next_valence_band_eV": 0.05}, "structure": {"cell": {"a": 9.301, "c": 17.317}, "sites": [["Cs", "2c", "1/3", "2/3", 0.25], ["Lu", "2d", "2/3", "1/3", 0.25], ["Nb", "12i", 0.0424, 0.198, 0.9316], ["Cl", "12i", 0.0492, 0.2354, 0.1609], ["Cl", "12i", 0.0922, 0.4515, 0.8372], ["Cl", "12i", 0.1373, 0.4181, 0.4988]], "relaxed_in": "r²SCAN", "starting_structure": "a measured one from the Crystallography Open Database"}, "ground_state": {"method": "r²SCAN", "program": "dft", "energy_above_hull_meV_per_atom": 0, "magnetic_order": "none"}, "notes_on_the_results": {"notes": ["Holes, whose edge lies at Γ: 56 mₑ in the ab plane and 1.05 along c, with a harmonic mean of 3.03. Their density-of-states mass, with all bands and valleys, is 5.37 mₑ. At the edge's own wavevector, the next band lies 0.20 eV lower. Among the states within 0.1 eV of the edge, that vertical distance falls to about 0.05 eV.", "The remaining notes are on the crystal's structure and ground state.", "At its size, the gap in r²SCAN is typically 20 to 40% too narrow, by our tests, and can be under half the real one."], "on_the_method": {"known_error": "We have no test on bands as narrow as its electrons' and holes', whose masses depend strongly on the functional, and whose real carriers often hop as small polarons."}}, "run_times": {"this_property": ["r²SCAN single point with band energies, 6 runs (52 atoms, 12 k-points): from 9 s (bands at 1 k-point) to 5.0 min (bands at 320 k-points) on 16 vCPUs, summing to 12 min.", "BoltzTraP2, band interpolation and Boltzmann transport (52 atoms, 18 bands, 139 irreducible k-points): 3 s on 4 vCPUs (AMD EPYC).", "Together these used 3.3 vCPU-hours."]}}